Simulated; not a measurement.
{"material": "amorphous Si₀.₈Al₀.₂O₁.₉ on Si", "family": "amorphous insulators on silicon, germanium and other cubic channels", "design": {"channel": "Si", "host": "Si", "guest": "Al", "share": 0.2, "nitrogen": 0}, "what": "one cell of amorphous Si₀.₈Al₀.₂O₁.₉", "formula": "Al8O76Si32", "method": "Quenched from the melt with the learned potential PET-MAD, which also gave the vibrations, and relaxed with its cell in r²SCAN (our DFT code). The gap with vibrations is from one snapshot, so its difference from the gap at rest is noisy. A gap is at Γ. It passes over one filled level for every 20 anions, and up to as many empty ones that are spread over fewer than ten atoms. The optical permittivity is from r²SCAN in VASP.", "check_against_measurements": {"summary": "This method failed its check, against internal photoemission from one group on 12 channels and photoemission from seven groups on silicon. Between channels, a change in the insulator's conduction edge over the channel's valence edge was 0.68 eV off (root mean square), where 0.5 was allowed and predicting no change gives 0.70. A change of insulator was 0.69 eV off for electrons, against 0.64, and 0.87 for holes, against 0.92. Without silica, both were about twice as far off as predicting no change. Against internal photoemission, the conduction edges of insulators other than silica lay 0.5 eV too low on silicon, on average, and 0.5 eV too high on germanium. Barriers for holes were 0.7 eV too high on average, and Al₂O₃'s and HfO₂'s on silicon 0.9 to 2.3 eV too high. Nine of the alloy channels weren't compared, SiGe among them. The channel's gap, which the barrier for electrons subtracts, is unchecked, as are the density, the permittivity and the bonds.", "properties": {}}, "caveats": ["By our own rule, a cell is partly crystallised if its cations' strongest Bragg peak is over half a perfect crystal's. Glassy ones have 0.15 to 0.4 of it, and some lie between.", "The hybrid's gaps of these glasses can miss those of real films by about 2 eV either way. Silica's is 9.9 eV against a measured 8.9 (Afanas'ev and Stesmans, 2000)."], "quench_ps": 13.8, "partly_crystallised": false, "density_g_cm3": 2.244, "optical_permittivity_zz": 2.137, "gap_ev": {"r2scan": 5.449, "hse06": 6.557, "dielectric_dependent_pbe0": 9.586, "dielectric_dependent_pbe0_with_vibrations": 9.342}, "cations": {"Al": {"anions_around": 4.25, "median_bond_angstrom": 1.751}, "Si": {"anions_around": 4.0, "median_bond_angstrom": 1.622}}, "largest_force_left_ev_angstrom": 0.063, "structure_from_learned_potential": {"lattice_angstrom": [[11.962, 0.0, 0.0], [0.0, 11.962, 0.0], [0.0, 0.0, 11.962]], "sites_fractional": [["O", 0.5802, 0.7645, 0.9251], ["Si", 0.0446, 0.0584, 0.4905], ["O", 0.3798, 0.9844, 0.5622], ["Si", 0.9382, 0.0769, 0.055], ["Si", 0.0882, 0.907, 0.2886], ["O", 0.0269, 0.5976, 0.3481], ["O", 0.8118, 0.2585, 0.7972], ["Si", 0.3779, 0.2667, 0.146], ["Al", 0.2424, 0.8282, 0.7641], ["O", 0.6402, 0.1507, 0.8913], ["O", 0.8135, 0.6125, 0.874], ["O", 0.7437, 0.039, 0.3623], ["O", 0.2187, 0.634, 0.4527], ["O", 0.5087, 0.7897, 0.1264], ["Si", 0.768, 0.1502, 0.8614], ["O", 0.8635, 0.496, 0.0307], ["O", 0.5216, 0.9722, 0.9948], ["Si", 0.5521, 0.3149, 0.3409], ["O", 0.8758, 0.8191, 0.8132], ["O", 0.2502, 0.9683, 0.7943], ["O", 0.2886, 0.1673, 0.1806], ["Si", 0.2852, 0.2664, 0.6188], ["O", 0.6313, 0.8336, 0.3912], ["Si", 0.3608, 0.6299, 0.8864], ["O", 0.0116, 0.4117, 0.4626], ["O", 0.9484, 0.9403, 0.0027], ["Si", 0.7721, 0.3826, 0.3626], ["Al", 0.8745, 0.9868, 0.2794], ["O", 0.1138, 0.3405, 0.0124], ["Si", 0.5972, 0.489, 0.5023], ["O", 0.0876, 0.3962, 0.2552], ["Al", 0.7893, 0.6229, 0.0379], ["Si", 0.0991, 0.6863, 0.4177], ["O", 0.1521, 0.6024, 0.659], ["O", 0.1733, 0.3338, 0.5836], ["Si", 0.6059, 0.8946, 0.9092], ["O", 0.2361, 0.6048, 0.928], ["O", 0.3654, 0.5617, 0.5916], ["O", 0.595, 0.6201, 0.4605], ["O", 0.0003, 0.9849, 0.3706], ["Si", 0.2875, 0.0959, 0.8132], ["O", 0.5957, 0.2027, 0.4094], ["Si", 0.7206, 0.1597, 0.4388], ["O", 0.9345, 0.43, 0.8145], ["Si", 0.307, 0.0651, 0.4841], ["O", 0.4189, 0.1069, 0.8337], ["Si", 0.126, 0.6282, 0.001], ["Si", 0.9787, 0.817, 0.072], ["O", 0.0395, 0.735, 0.5301], ["O", 0.29, 0.7705, 0.6201], ["O", 0.58, 0.9732, 0.2203], ["O", 0.4578, 0.2814, 0.256], ["Si", 0.5461, 0.6936, 0.0358], ["Si", 0.2978, 0.0452, 0.2307], ["O", 0.1748, 0.9888, 0.2333], ["O", 0.8722, 0.4489, 0.3041], ["O", 0.0428, 0.1909, 0.4681], ["O", 0.8443, 0.123, 0.9711], ["O", 0.8162, 0.0423, 0.7828], ["Si", 0.0524, 0.6985, 0.6627], ["O", 0.5453, 0.8008, 0.5899], ["O", 0.2508, 0.1692, 0.7041], ["O", 0.7435, 0.9045, 0.6062], ["O", 0.3495, 0.7521, 0.8305], ["O", 0.5572, 0.4806, 0.6327], ["O", 0.7088, 0.718, 0.7122], ["O", 0.8742, 0.7372, 0.0657], ["O", 0.1325, 0.7971, 0.3453], ["O", 0.2257, 0.1621, 0.9156], ["Si", 0.9383, 0.3025, 0.774], ["Si", 0.0057, 0.4618, 0.3355], ["Si", 0.428, 0.4791, 0.6789], ["O", 0.4408, 0.621, 0.9969], ["O", 0.3056, 0.3766, 0.1294], ["O", 0.5972, 0.9103, 0.7743], ["O", 0.3722, 0.9646, 0.152], ["O", 0.4099, 0.5328, 0.8015], ["O", 0.5121, 0.4104, 0.4303], ["Al", 0.8205, 0.0247, 0.6306], ["Si", 0.6525, 0.8361, 0.6734], ["Si", 0.5525, 0.7459, 0.4555], ["Si", 0.6744, 0.9253, 0.3039], ["O", 0.6527, 0.6266, 0.0786], ["O", 0.0952, 0.7619, 0.0325], ["O", 0.0291, 0.2301, 0.8416], ["O", 0.4575, 0.217, 0.0487], ["O", 0.9629, 0.2954, 0.6424], ["O", 0.7235, 0.4445, 0.4766], ["O", 0.6636, 0.3681, 0.2811], ["O", 0.929, 0.6497, 0.6933], ["O", 0.3267, 0.1966, 0.5087], ["O", 0.7843, 0.8785, 0.2464], ["O", 0.9933, 0.8745, 0.1971], ["Si", 0.9182, 0.5195, 0.9107], ["Al", 0.5055, 0.1347, 0.9424], ["Al", 0.847, 0.9352, 0.8872], ["Si", 0.8311, 0.7022, 0.7698], ["O", 0.3456, 0.0426, 0.3563], ["O", 0.4244, 0.7712, 0.4294], ["O", 0.7244, 0.9248, 0.9593], ["O", 0.9584, 0.0192, 0.5827], ["O", 0.0276, 0.5952, 0.9139], ["O", 0.1328, 0.5569, 0.1113], ["O", 0.7446, 0.129, 0.565], ["Si", 0.1112, 0.2231, 0.9518], ["Al", 0.1636, 0.4144, 0.1299], ["O", 0.1749, 0.0223, 0.4948], ["O", 0.0567, 0.1301, 0.0363], ["Al", 0.3968, 0.8446, 0.5526], ["Si", 0.2575, 0.6379, 0.5812], ["Si", 0.0482, 0.3085, 0.5386], ["Si", 0.4954, 0.9232, 0.1261], ["O", 0.8088, 0.2537, 0.3949], ["O", 0.3764, 0.354, 0.6679], ["O", 0.1019, 0.7921, 0.7444], ["O", 0.898, 0.0844, 0.1798]]}, "structure_after_r2scan": {"lattice_angstrom": [[12.078, 0.141, 0.041], [0.141, 11.845, -0.303], [0.041, -0.303, 12.066]], "sites_fractional": [["O", 0.5849, 0.7632, 0.92], ["Si", 0.0411, 0.0575, 0.4897], ["O", 0.3733, 0.9808, 0.5633], ["Si", 0.9316, 0.0831, 0.0568], ["Si", 0.0856, 0.9074, 0.286], ["O", 0.0199, 0.5958, 0.3575], ["O", 0.8112, 0.2618, 0.8032], ["Si", 0.3741, 0.2635, 0.1562], ["Al", 0.2416, 0.8275, 0.7642], ["O", 0.6376, 0.157, 0.894], ["O", 0.8219, 0.6185, 0.871], ["O", 0.7426, 0.035, 0.3641], ["O", 0.2177, 0.6387, 0.446], ["O", 0.511, 0.7927, 0.1201], ["Si", 0.7642, 0.1544, 0.8617], ["O", 0.8686, 0.5041, 0.0261], ["O", 0.5273, 0.9748, 0.9967], ["Si", 0.5558, 0.3127, 0.3414], ["O", 0.8798, 0.8231, 0.8091], ["O", 0.2501, 0.9703, 0.7858], ["O", 0.2862, 0.1675, 0.1953], ["Si", 0.2827, 0.266, 0.6232], ["O", 0.6283, 0.8341, 0.3863], ["Si", 0.3605, 0.6322, 0.8839], ["O", 0.0162, 0.4108, 0.468], ["O", 0.9505, 0.9449, 0.0004], ["Si", 0.7748, 0.3731, 0.3668], ["Al", 0.8727, 0.9823, 0.2719], ["O", 0.1138, 0.3469, 0.0117], ["Si", 0.6008, 0.4922, 0.5017], ["O", 0.0883, 0.3986, 0.2558], ["Al", 0.7919, 0.6312, 0.032], ["Si", 0.0954, 0.689, 0.4181], ["O", 0.1535, 0.6002, 0.6476], ["O", 0.1691, 0.3344, 0.5967], ["Si", 0.6113, 0.8934, 0.9087], ["O", 0.2413, 0.6033, 0.9315], ["O", 0.363, 0.5535, 0.5788], ["O", 0.6052, 0.6218, 0.4598], ["O", 0.9968, 0.9893, 0.3672], ["Si", 0.2872, 0.0969, 0.8161], ["O", 0.5962, 0.2036, 0.4125], ["Si", 0.7189, 0.1571, 0.4431], ["O", 0.9386, 0.4307, 0.8121], ["Si", 0.2994, 0.056, 0.4849], ["O", 0.4166, 0.1028, 0.8412], ["Si", 0.1307, 0.6288, 0.0032], ["Si", 0.9795, 0.8229, 0.0663], ["O", 0.0414, 0.7427, 0.5336], ["O", 0.2935, 0.7657, 0.6222], ["O", 0.5803, 0.9752, 0.2217], ["O", 0.4592, 0.28, 0.2602], ["Si", 0.5497, 0.6942, 0.0274], ["Si", 0.2954, 0.0418, 0.2342], ["O", 0.1753, 0.9822, 0.2318], ["O", 0.8746, 0.4373, 0.3123], ["O", 0.047, 0.1901, 0.4697], ["O", 0.8399, 0.12, 0.9681], ["O", 0.8119, 0.0437, 0.7802], ["Si", 0.0546, 0.6988, 0.6609], ["O", 0.5498, 0.8038, 0.5895], ["O", 0.2569, 0.1777, 0.7149], ["O", 0.7452, 0.9016, 0.6049], ["O", 0.3446, 0.7555, 0.836], ["O", 0.5567, 0.486, 0.6291], ["O", 0.7153, 0.7176, 0.7094], ["O", 0.8764, 0.745, 0.0586], ["O", 0.1203, 0.7945, 0.3406], ["O", 0.217, 0.1554, 0.921], ["Si", 0.937, 0.2998, 0.7752], ["Si", 0.0051, 0.4579, 0.3431], ["Si", 0.4271, 0.479, 0.6688], ["O", 0.4463, 0.6217, 0.9871], ["O", 0.3023, 0.3747, 0.1385], ["O", 0.6004, 0.9107, 0.7765], ["O", 0.3738, 0.9671, 0.1487], ["O", 0.4056, 0.5367, 0.7906], ["O", 0.5161, 0.417, 0.4266], ["Al", 0.8176, 0.0247, 0.6287], ["Si", 0.6571, 0.8358, 0.6726], ["Si", 0.557, 0.7474, 0.4538], ["Si", 0.6736, 0.9234, 0.3024], ["O", 0.6562, 0.6283, 0.0699], ["O", 0.0979, 0.7659, 0.0328], ["O", 0.025, 0.2269, 0.8436], ["O", 0.4514, 0.2097, 0.0567], ["O", 0.9604, 0.2909, 0.6438], ["O", 0.7253, 0.4405, 0.4801], ["O", 0.6695, 0.3567, 0.2835], ["O", 0.9349, 0.6465, 0.6896], ["O", 0.3145, 0.1895, 0.5112], ["O", 0.7821, 0.8733, 0.2414], ["O", 0.9897, 0.8817, 0.1938], ["Si", 0.925, 0.5243, 0.9089], ["Al", 0.5053, 0.1322, 0.9462], ["Al", 0.8483, 0.9426, 0.8856], ["Si", 0.8367, 0.7034, 0.7667], ["O", 0.3409, 0.0308, 0.358], ["O", 0.4281, 0.7655, 0.433], ["O", 0.7283, 0.9244, 0.9571], ["O", 0.9545, 0.0228, 0.5802], ["O", 0.0354, 0.5943, 0.9145], ["O", 0.1362, 0.5628, 0.1132], ["O", 0.7386, 0.1285, 0.5681], ["Si", 0.1047, 0.2249, 0.9542], ["Al", 0.1629, 0.4185, 0.1329], ["O", 0.1692, 0.0132, 0.4936], ["O", 0.0444, 0.1442, 0.0425], ["Al", 0.3981, 0.8401, 0.558], ["Si", 0.2579, 0.6353, 0.5726], ["Si", 0.0485, 0.3089, 0.5444], ["Si", 0.4983, 0.9275, 0.1247], ["O", 0.81, 0.2449, 0.4008], ["O", 0.3799, 0.3522, 0.6589], ["O", 0.1037, 0.7902, 0.7481], ["O", 0.8852, 0.0851, 0.1789]]}, "run_times": ["r²SCAN and HSE06 on the channel's crystal in our DFT code (8 atoms): 26 s on 16 vCPUs (Intel Xeon).", "melt, quench and vibrations of the glass with PET-MAD, 6 runs (116 atoms): 2,184 to 2,346 s each on 4 vCPUs (AMD EPYC).", "r²SCAN relaxation of the glass in our DFT code, 6 runs (116 atoms): 107 to 225 s each on 16 vCPUs (AMD EPYC, Intel Xeon).", "levels of the glass in our DFT code, once with HSE06 and twice with dielectric-dependent PBE0, 6 runs (116 atoms): 189 to 423 s each on 16 vCPUs (AMD EPYC).", "melt and quench of the insulator on the channel with PET-MAD, 10 runs (220 atoms): 942 to 1,181 s each on 16 vCPUs (AMD EPYC).", "r²SCAN relaxation of the stack in our DFT code, 10 runs (220 atoms): 77 to 316 s each on 16 vCPUs (AMD EPYC, Intel Xeon)."]}